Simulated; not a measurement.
{"formula": "Sr2CeNpAs4", "space_group": "P2/m", "property": "orbital make-up of the electronic states", "method": {"name": "r²SCAN+rVV10, with Löwdin's projections of the states", "program": "our DFT code", "known_error": "In our tests on 61 crystals, our DFT code and VASP agreed within 0.05 eV on a centre and 1 point on a share nine times in ten, but another choice of orbitals often changes a share by 10 to 60% of itself, and typically moves a centre by 0.1 eV, or by 0.3 for an early metal's d and 0.7 for a metal's p."}, "notes": ["Our DFT code projects the states on free atoms' orbitals, made orthogonal by Löwdin's method, and our own script averages over energy, so counts and shares are approximate.", "A shell's centre is the mean energy of the middle 80% of its filled states, over all its element's atoms, and its marks are the means around their 10% and 90% points. Its count includes its share of the bonds, so a formally empty shell has one too.", "Energies are from the valence-band top, and states are counted down to −12 eV, or −17 for Ce 5d, Np 6d, As 4s and As 4p. A shell may have gaps between its marks, so its centre is a mean and needn't be a level. Weight in a distant band can pull a mark far out, and the centre too.", "In reality the 5f states of Np are much changed by spin–orbit coupling and by correlation, which are left out, so their figures are only a rough guide.", "The shares of the highest filled and the lowest empty state are means over any states that are degenerate with them. Those within 0.3 eV can differ, since a flatter band nearby can outweigh that state.", "The rest of the states lies in shells that aren't named, such as most elements' outer s, or in no orbital, as between the atoms. Most metals' empty p shells aren't projected on, so their neighbours' counts and shares take in part of that weight.", "The empty d shell of Sr is projected on for the shares, and not for the counts.", "The d shells of Sr, Ce and Np are wide enough to take in part of the neighbours' states, so their weight in the filled states can be too high.", "These states are calculated without spin–orbit coupling, which would split Ce 4f.", "The remaining notes are on the crystal's structure and ground state.", "r²SCAN leaves the 4f electron of trivalent Ce at the Fermi level, which can make an insulator a metal. A partly filled 4f shell has several states in r²SCAN, and a calculation can end in one that is up to 0.1 eV per atom above the lowest.", "A partly filled 5f shell has several states in r²SCAN, and a calculation can end in one that is up to 0.1 eV per atom above the lowest, with another gap and another ranking of the magnetic orders.", "The ground state's moments on neptunium are the spins alone, without the orbital moments that spin–orbit coupling brings. The real moments on neptunium, and their order, may be quite different, or they may vanish.", "r²SCAN+rVV10 can choose the wrong magnetic order, or give one to a crystal that really has none."], "caution": "The crystal's structure or ground state is in some doubt; see the notes after the results.", "structure": {"cell": {"a": 7.427, "b": 4.286, "c": 7.477, "beta": 109.3}, "sites": [["Sr", "1a", 0, 0, 0], ["Sr", "1e", 0.5, 0.5, 0], ["Ce", "1f", 0, 0.5, 0.5], ["Np", "1g", 0.5, 0, 0.5], ["As", "2m", 0.2423, 0, 0.7196], ["As", "2n", 0.2625, 0.5, 0.2811]], "relaxed_in": "r²SCAN+rVV10", "starting_structure": "a calculated one from the Alexandria database"}, "values": {"filled_shells": {"Ce 5d": {"electrons_per_atom": 2.2, "centre_eV": null, "lower_mark_eV": null, "upper_mark_eV": -0.9}, "Ce 4f": {"electrons_per_atom": 1.0, "centre_eV": -0.61, "lower_mark_eV": -1.5, "upper_mark_eV": -0.3}, "Np 6d": {"electrons_per_atom": 2.4, "centre_eV": null, "lower_mark_eV": null, "upper_mark_eV": -1.0}, "Np 5f": {"electrons_per_atom": 3.9, "centre_eV": -0.9, "lower_mark_eV": -1.6, "upper_mark_eV": -0.4}, "As 4s": {"electrons_per_atom": 1.6, "centre_eV": -9.45, "lower_mark_eV": -9.9, "upper_mark_eV": -8.8}, "As 4p": {"electrons_per_atom": 4.1, "centre_eV": -1.4, "lower_mark_eV": -2.6, "upper_mark_eV": -0.5}}, "shares_within_0.3_eV_of_the_valence_band_top_percent": {"As 4p": 45, "Np 5f": 27, "Ce 4f": 17, "Sr 4d": 6, "Ce 5d": 2, "Np 6d": 1, "the rest": 2}, "shares_within_0.3_eV_of_the_conduction_band_bottom_percent": {"Ce 4f": 82, "Np 5f": 12, "Sr 4d": 2, "Np 6d": 1, "As 4p": 1, "Ce 5d": 1}, "shares_of_the_highest_filled_state_percent": {"As 4p": 47, "Ce 4f": 26, "Np 5f": 23, "Ce 5d": 2, "Sr 4d": 1, "the rest": 2}, "shares_of_the_lowest_empty_state_percent": {"Np 5f": 81, "Ce 4f": 9, "Sr 4d": 6, "As 4p": 2, "the rest": 1}}, "ground_state": {"method": "r²SCAN+rVV10", "program": "our DFT code", "energy_above_hull_meV_per_atom": 2, "magnetic_order": "antiferromagnetic"}, "notes_on_the_results": {"notes": ["Part of Ce 5d lies far down, among the s bands, which pull its lower mark down to −8.9 eV, and can pull its centre too, which comes out at −2.33 eV, so neither is given as a value.", "Part of Np 6d lies far down, among the s bands, which pull its lower mark down to −9.5 eV, and can pull its centre too, which comes out at −2.68 eV, so neither is given as a value.", "The remaining notes are on the crystal's structure and ground state.", "At its size, the gap in r²SCAN+rVV10 is typically 20 to 40% too narrow, by our tests, and can be under half the real one.", "Its Ce comes out tetravalent, with no moment, which is doubtful in a compound without N, O, F or Cl: in our tests Ce was trivalent in all 30 such compounds that had a gap and a measured structure, though most of their formulas ask for that. So the real crystal, if it exists, may have moments on Ce, and then a narrower gap or none, whatever the method's usual error."]}, "run_times": {"this_property": ["Our DFT code, r²SCAN+rVV10 single point with density of states, 2 runs (16 atoms, 84 k-points, 416-point k-mesh for the density of states, spin-polarised): 2.7 to 2.8 min each on 16 vCPUs (Intel Xeon).", "Of these, the runs added for the analysis of the shells (methods run: r²SCAN+rVV10) used 43 vCPU-minutes.", "Of these, the runs added for the analysis of the band edges (methods run: r²SCAN+rVV10) used 45 vCPU-minutes.", "A calculation may also rest on runs that weren't added for it."]}}